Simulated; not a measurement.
{"formula": "Ir4PtAl5", "space_group": "P4/mmm", "property": "optical response and colour of a metal", "method": {"name": "r²SCAN", "program": "dft", "known_error": "In our tests on 21 metals, its reflectance near 633 nm missed the measured one by 4 percentage points in the median, but by 19 to 28 in copper, TiN and AuAl₂, and in an earlier test by 38 in VN."}, "notes": ["The spectrum is that of independent particles, without local fields or spin–orbit coupling. The free electrons' damping isn't calculated, but taken as 0.1 eV. The transitions between bands are smeared by 0.1 eV, and their lifetimes, which would smooth peaks and dips, are left out.", "A reflectance is a flat surface's at normal incidence, and the colour is that of its mirror reflection in daylight. They and ε are means over polarisations. The film is free-standing and has that mean ε, and the sunlight is AM1.5G. The sphere is far smaller than the wavelength, and a value for a range is a mean over photon energy. The dip is the lowest clear local minimum from 390 to 750 nm, and its place is only rough.", "The lowest plasmon is taken as the first energy at which ε₁ rises through zero with an ε₂ under 2, or under 5 if that zero is sharp. The strongest peak of energy loss can lie far higher."], "structure": {"cell": {"a": 2.937, "c": 15.818}, "sites": [["Ir", "2g", 0, 0, 0.2076], ["Ir", "2g", 0, 0, 0.4034], ["Pt", "1a", 0, 0, 0], ["Al", "1d", 0.5, 0.5, 0.5], ["Al", "2h", 0.5, 0.5, 0.1077], ["Al", "2h", 0.5, 0.5, 0.305]], "relaxed_in": "r²SCAN", "starting_structure": "a calculated one from the Alexandria database"}, "values": {"unscreened_plasma_energy_of_free_electrons_eV": 4.82, "least_unscreened_plasma_energy_over_polarisations_eV": 4.33, "polarisation_of_plasmon_and_onset": "along c", "lowest_plasmon_eV": 3.06, "interband_onset_eV": null, "width_of_clear_window_above_plasmon_eV": 0.0, "reflectance_percent": {"450 nm": 41, "550 nm": 47, "633 nm": 53, "650 nm": 55}, "permittivity_at_633_nm": {"ε1": -3.5, "ε2": 11}, "dip_in_reflectance": {"wavelength_nm": 400, "reflectance_percent": 34}, "interband_ε2": {"0.5 eV": 37, "0.75 eV": 41, "1 eV": 49, "1.25 eV": 25, "1.5 eV": 18, "2 eV": 11, "3 eV": 9.0, "5 eV": 7.6}, "plasmonic_quality_−ε1/ε2_at_633_nm": 0.3, "colour_CIELAB": {"L*": 74, "a*": 3, "b*": 7, "C*": 8}, "sunlight_absorbed_by_an_opaque_piece_percent": 43, "daylight_through_a_10_nm_film_percent": 41, "width_of_hyperbolic_range_eV": 0.0, "absorption_of_a_small_sphere_in_water_um2_per_um3": {"400 to 700 nm": 20, "700 to 1350 nm": 5.8}, "mean_interband_ε2_from_800_to_2500_nm": 34}, "ground_state": {"method": "r²SCAN", "program": "dft", "energy_above_hull_meV_per_atom": 31, "magnetic_order": "none"}, "notes_on_the_results": {"notes": ["The free electrons' plasma energy is 4.82 eV (4.3 across c and 5.7 along c). The plasmon is given for light polarised along c, where the crystal conducts best. That polarisation's ε₁ first rises through zero at 0.67 eV, but with an ε₂ of 60 that is too damped to count as a plasmon. The lowest zero that is sharp, or has little loss, is the plasmon at 3.06 eV. By axis, the lowest plasmons are: none under 8 eV (a zero at 1.76 eV is too damped) across c and 3.06 eV (a zero at 0.67 eV is too damped) along c.", "Up to 8 eV, the mean ε₂ of the transitions between bands has local peaks of 53 at 0.9 eV and 11 at 3.7 eV. For light polarised along c, the ε₂ of the transitions between bands is already over 1 at 0.3 eV, the lowest energy that is looked at, so no onset is given. It is over 1 at the plasmon, so no clear window, in which it would stay under 1, opens there.", "At 633 nm, by axis, ε is 1.4 + 12i across c and −13 + 11i along c. Depending on the polarisation, it reflects 43% across c and 74% along c, a contrast of 31 points.", "Between 0.5 and 5 eV, a small sphere of it in water absorbs with its most prominent peak at 2.96 eV, where its cross-section for each volume is 27 μm² per μm³ and ε is −1.4 + 5.5i for the polarisation that absorbs most. By 5 eV that cross-section has risen further, to 49. The sphere's plasmon needs ε₁ near −3.5 and a small ε₂.", "From 1.76 eV to 3.05 eV, ε₁ is negative for one polarisation and positive for another, and that is the widest of several such stretches. But to count as hyperbolic it has to be larger in size than ε₂ in both, and no such range is 0.05 eV wide. Within that stretch it comes nearest at 2.67 eV, where ε is 6.3 + 10i across c and −4.2 + 6.6i along c."]}, "run_times": {"this_property": ["r²SCAN single point with independent-particle optics (10 atoms, 484 k-points, 242-point k-mesh for the optics, 120 bands, k·p interpolation between the k-points): 1.7 min on 4 vCPUs (AMD EPYC)."]}}